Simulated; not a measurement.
{"layers_of": "H", "formula": "H", "series": "Only the coverage changes.", "face": "NiAl(100)", "about": "Part of a network of reactions for the thermal atomic layer deposition of NiAl on itself. The slab was cut from the crystal at rev-vdW-DF2's lattice (a = 2.881 Å), and is 8.6 Å thick, with its lowest 57% of atoms held and Al outermost. In rev-vdW-DF2 its surface energy is 26% above that of the lowest face that was tried, (110), at chemical potentials midway between those of the film's equilibria with its two neighbouring solids. In rev-vdW-DF2's tests of this slab with Cl, CO and an adatom, a finer k-mesh than the energies' moved an energy of adsorption by up to 0.02 eV (1.4%), a wider cell (where the site was the same) by 0.007 eV (0.4%), and more held layers by 0.03 eV (1.9%), where the percentages are of those energies' mean size.", "method": "Plane-wave PAW DFT in our DFT code. rev-vdW-DF2 made the structures and vibrations, from starts that learned potentials proposed, and r²SCAN+rVV10, optB88-vdW and RPBE are single points on those structures. optB88-vdW is close kin to rev-vdW-DF2, so their agreement shows little. RPBE has no dispersion, so it binds large fragments too weakly, to the slab and to each other. A star marks what is adsorbed. Energies are electronic, with no zero-point energy unless they say so. PET-MAD ran with D3 dispersion. The slab is Al48Ni36, with its lowest 48 atoms held, in a cell of 1.00 nm² by 22.5 Å, with a dipole correction. Its k-mesh is 2×2 shifted for structures and 3×3 shifted for energies, which are extrapolated from a Gaussian smearing of 0.2 eV. Each energy had a search for lower electronic states. rev-vdW-DF2's also tested for a magnet, and the other methods have spin only where it found one. Each layer is the lowest that was found with every copy whole and touching the slab, and with no atom of the slab over about 1.8 Å from its site. It has to repeat with the cell, so an order that doesn't fit is missed. Copies may not come within bonding distance, of about 1.25 single bonds, except by metal, Si or B atoms, or as bare P. Nothing here tests a layer against breaking up, or against a compound of the film.", "known_errors": ["Against 9 binding energies of H, O and small molecules on Ru, Rh and Ir, derived from measurements, the mean absolute error was 0.33 eV (29% of the mean size) in rev-vdW-DF2, 0.49 (43%) in r²SCAN+rVV10, 0.33 (29%) in optB88-vdW and 0.29 (25%) in RPBE. In rev-vdW-DF2, all of them were too strong. RPBE's error is mostly that of NH₃ and two alkanes, which it binds too weakly or not at all. In rev-vdW-DF2, 7 differences between them of over 0.2 eV (0.61 on average) were 25% off, and 100% had the right sign. So rev-vdW-DF2 missed our pass mark (0.2 eV and 25%, with differences under 50% off and 85% right in sign). Trends between faces are barely tested. No measured case had a halogen, a precursor or a large ligand, or was on Mo or a compound.", "Against the 7 densest layers seen in vacuum on Ru and Rh, the mean absolute error was 0.10 of a layer (17% of the mean size) in rev-vdW-DF2, 0.14 (23%) in r²SCAN+rVV10, 0.10 (17%) in optB88-vdW and 0.08 (14%) in RPBE. Ours end where one more molecule binds by under 30 kT, partly at assumed temperatures, and Cl's and Br's were 56% and 31% too dense in rev-vdW-DF2, though slow sticking may limit the measured ones. Against 2 measured falls of binding with coverage on Ru, the mean absolute error was 0.18 eV (41% of the mean size) in rev-vdW-DF2, 0.15 (34%) in r²SCAN+rVV10, 0.18 (40%) in optB88-vdW and 0.07 (16%) in RPBE. So rev-vdW-DF2 met our pass mark (20% in the layers, and 0.2 eV and 50% in the falls). No measured case was of a large ligand, or on Mo or a compound.", "For 42 random fragments and faces, a search twice as long from another seed differed by 0.010 eV a copy on average over 216 counts (4% of their mean change with coverage), and 0.24 at worst, where no atom of the slab had moved by over 0.8 Å. Where one had, it was 0.037 eV a copy on average over 69 counts (11% of their mean change with coverage), and 0.23 at worst.", "In 54 random cases with no spin in the narrower cells, VASP's r²SCAN+rVV10 gave the changes in a copy's mean energy with coverage within 0.011 eV of this program's on average (2.4% of their mean size), and 0.05 eV at worst."], "search": "At each count the learned potential PET-MAD began 64 to 80 relaxations, of ordered and random arrangements and of changes to the lowest. Another learned potential also ranked the lowest, with short anneals. DFT relaxed up to 4 of each count, and a lower one may exist.", "reaction": "½ H2(g) → H*", "how_to_read": "A further copy's energy is the mean for those added since the row before. Structures have z from the clean slab's highest atom. Only the last listed copy vibrates, with everything else still, and it needn't be a typical one.", "clean_face_in_rev-vdW-DF2": {"sides_Å": [[10.39, 0.0], [-3.99, 9.59]], "repeats_of_its_smallest_cell": 12, "work_function_eV": 4.22, "highest_atoms_Å": "Ni 2.40 8.79 -1.36; Ni 4.79 7.19 -1.37; Ni 7.19 5.59 -1.36; Ni -1.60 7.99 -1.37; Ni 0.80 6.39 -1.37; Ni 3.20 4.79 -1.37; Ni 5.59 3.20 -1.37; Ni 7.99 1.60 -1.36; Ni -0.80 4.00 -1.36; Ni 1.60 2.40 -1.36; Ni 3.99 0.80 -1.37; Ni 0.00 0.00 -1.37; Al 2.80 6.79 0.00; Al 5.19 5.19 0.00; Al 7.59 3.59 0.00; Al -1.20 5.99 0.00; Al 1.20 4.40 0.00; Al 3.60 2.80 0.00; Al 5.99 1.20 0.00; Al 4.39 9.19 0.00; Al -0.40 2.00 0.00; Al 2.00 0.40 0.00; Al 0.40 8.39 0.00; Al 6.79 7.59 0.00"}, "layers": [{"copies": 1, "per_nm²": 1.0, "each_further_copy_eV": {"rev-vdW-DF2": -0.52, "r²SCAN+rVV10": -0.58, "optB88-vdW": -0.56, "RPBE": -0.42, "range": "0.16 eV, 31% of their mean size (0.06 eV without RPBE)", "signs": "agree"}, "in_rev-vdW-DF2": {"copies_by_their_bonds": {"H to 1 Al": 1}, "bonds_to_the_slab_Å": {"H–Al": "1.60"}, "mean_bader_charge_e": -0.72, "work_function_eV": 4.37, "largest_move_of_a_slab_atom_Å": 0.19, "the_last_copy's_wavenumbers_cm-1": "434 439 1762", "structure_Å": "H 5.99 1.20 1.79"}}, {"copies": 4, "per_nm²": 4.0, "each_further_copy_eV": {"rev-vdW-DF2": -0.45, "r²SCAN+rVV10": -0.5, "optB88-vdW": -0.48, "RPBE": -0.34, "range": "0.16 eV, 36% of their mean size (0.05 eV without RPBE)", "signs": "agree"}, "mean_of_all_copies_eV": {"rev-vdW-DF2": -0.47, "r²SCAN+rVV10": -0.52, "optB88-vdW": -0.5, "RPBE": -0.36}, "in_rev-vdW-DF2": {"copies_by_their_bonds": {"H to 1 Al": 4}, "bonds_to_the_slab_Å": {"H–Al": "1.60"}, "to_the_nearest_other_copy_Å": "3.04 to 4.01", "mean_bader_charge_e": -0.71, "work_function_eV": 4.86, "largest_move_of_a_slab_atom_Å": 0.14, "the_last_copy's_wavenumbers_cm-1": "407 447 1772", "structure_Å": "H 2.81 6.78 1.73; H 6.75 7.52 1.73; H 7.58 3.61 1.73; H 2.04 0.47 1.74"}}, {"copies": 6, "per_nm²": 6.0, "each_further_copy_eV": {"rev-vdW-DF2": -0.35, "r²SCAN+rVV10": -0.4, "optB88-vdW": -0.38, "RPBE": -0.23, "range": "0.17 eV, 50% of their mean size (0.05 eV without RPBE)", "signs": "agree"}, "mean_of_all_copies_eV": {"rev-vdW-DF2": -0.43, "r²SCAN+rVV10": -0.48, "optB88-vdW": -0.46, "RPBE": -0.32}, "in_rev-vdW-DF2": {"copies_by_their_bonds": {"H to 1 Al": 6}, "bonds_to_the_slab_Å": {"H–Al": "1.60"}, "to_the_nearest_other_copy_Å": "3.06", "mean_bader_charge_e": -0.69, "work_function_eV": 5.22, "largest_move_of_a_slab_atom_Å": 0.15, "the_last_copy's_wavenumbers_cm-1": "392 430 1773", "structure_Å": "H 4.45 9.26 1.70; H 2.75 6.72 1.70; H 3.64 2.87 1.70; H 1.95 0.33 1.70; H -1.15 6.06 1.70; H 7.54 3.52 1.70"}}, {"copies": 8, "per_nm²": 8.0, "each_further_copy_eV": {"rev-vdW-DF2": -0.25, "r²SCAN+rVV10": -0.32, "optB88-vdW": -0.25, "RPBE": -0.13, "range": "0.19 eV, 80% of their mean size (0.07 eV without RPBE)", "signs": "agree"}, "mean_of_all_copies_eV": {"rev-vdW-DF2": -0.38, "r²SCAN+rVV10": -0.44, "optB88-vdW": -0.41, "RPBE": -0.27}, "in_rev-vdW-DF2": {"copies_by_their_bonds": {"H to 1 Al": 5, "H to 2 Al": 3}, "bonds_to_the_slab_Å": {"H–Al": "1.60 to 1.81"}, "to_the_nearest_other_copy_Å": "2.82 to 3.14", "mean_bader_charge_e": -0.73, "work_function_eV": 5.15, "largest_move_of_a_slab_atom_Å": 0.28, "the_last_copy_is_bonded": "H to 1 Al", "the_last_copy's_wavenumbers_cm-1": "358 460 1773", "structure_Å": "H 5.39 5.03 1.65; H 0.17 8.52 1.65; H 9.19 0.80 1.18; H 6.84 2.35 1.17; H -2.86 8.81 1.17; H 2.76 6.73 1.72; H 9.07 6.08 1.67; H 3.73 2.72 1.67"}}, {"copies": 10, "per_nm²": 10.0, "each_further_copy_eV": {"rev-vdW-DF2": -0.19, "r²SCAN+rVV10": -0.2, "optB88-vdW": -0.22, "RPBE": -0.07, "range": "0.15 eV, 88% of their mean size (0.03 eV without RPBE)", "signs": "agree"}, "mean_of_all_copies_eV": {"rev-vdW-DF2": -0.34, "r²SCAN+rVV10": -0.39, "optB88-vdW": -0.37, "RPBE": -0.23}, "in_rev-vdW-DF2": {"copies_by_their_bonds": {"H to 1 Al": 7, "H to 2 Al": 3}, "bonds_to_the_slab_Å": {"H–Al": "1.60 to 1.89"}, "to_the_nearest_other_copy_Å": "2.37 to 3.05", "mean_bader_charge_e": -0.7, "work_function_eV": 5.6, "largest_move_of_a_slab_atom_Å": 0.29, "the_last_copy_is_bonded": "H to 1 Al", "the_last_copy's_wavenumbers_cm-1": "396 427 1795", "structure_Å": "H 2.87 6.82 1.66; H 3.72 2.65 1.59; H 0.98 1.09 1.17; H 6.69 7.92 1.56; H 6.85 2.34 1.16; H 1.25 4.22 1.64; H 9.03 0.70 1.16; H 5.35 5.04 1.60; H -1.29 5.99 1.66; H 0.32 8.54 1.68"}}, {"copies": 12, "per_nm²": 12.1, "each_further_copy_eV": {"rev-vdW-DF2": 0.0, "r²SCAN+rVV10": -0.04, "optB88-vdW": 0.01, "RPBE": 0.15, "range": "0.19 eV, of values near zero (0.05 eV without RPBE)", "signs": "differ, but only by RPBE's"}, "mean_of_all_copies_eV": {"rev-vdW-DF2": -0.29, "r²SCAN+rVV10": -0.34, "optB88-vdW": -0.31, "RPBE": -0.16}, "in_rev-vdW-DF2": {"copies_by_their_bonds": {"H to 1 Al": 9, "H to 2 Al": 2, "H to 1 Ni": 1}, "bonds_to_the_slab_Å": {"H–Al": "1.59 to 1.89", "H–Ni": "1.55"}, "to_the_nearest_other_copy_Å": "2.34 to 2.90", "mean_bader_charge_e": -0.66, "work_function_eV": 5.92, "largest_move_of_a_slab_atom_Å": 0.27, "the_last_copy_is_bonded": "H to 1 Ni", "the_last_copy's_wavenumbers_cm-1": "549 595 1620", "structure_Å": "H 0.47 8.36 1.61; H -1.09 5.90 1.63; H 2.04 0.56 1.61; H 6.75 7.50 1.64; H 2.25 3.65 1.14; H 2.86 6.46 1.56; H 7.45 3.65 1.58; H 5.87 1.35 1.60; H 4.54 4.15 1.15; H 4.37 9.17 1.61; H -0.28 2.14 1.58; H -1.57 7.99 0.24"}}, {"copies": 14, "per_nm²": 14.1, "each_further_copy_eV": {"rev-vdW-DF2": 0.02, "r²SCAN+rVV10": 0.02, "optB88-vdW": 0.02, "RPBE": 0.19, "range": "0.17 eV, of values near zero (0.00 eV without RPBE)", "signs": "too near zero to tell"}, "mean_of_all_copies_eV": {"rev-vdW-DF2": -0.24, "r²SCAN+rVV10": -0.28, "optB88-vdW": -0.26, "RPBE": -0.11}, "in_rev-vdW-DF2": {"copies_by_their_bonds": {"H to 1 Al": 12, "H to 1 Ni": 2}, "bonds_to_the_slab_Å": {"H–Al": "1.58 to 1.59", "H–Ni": "1.55"}, "to_the_nearest_other_copy_Å": "2.46 to 2.87", "mean_bader_charge_e": -0.62, "work_function_eV": 6.38, "largest_move_of_a_slab_atom_Å": 0.14, "the_last_copy_is_bonded": "H to 1 Ni", "the_last_copy's_wavenumbers_cm-1": "618 652 1629", "structure_Å": "H 0.35 8.41 1.58; H -1.24 6.03 1.58; H 2.00 0.41 1.59; H 6.78 7.58 1.59; H 1.13 4.40 1.57; H 2.76 6.85 1.57; H 7.66 3.58 1.57; H 6.03 1.14 1.57; H 5.20 5.20 1.57; H 4.45 9.17 1.58; H -0.36 1.96 1.58; H -1.66 8.03 0.14; H 3.59 2.79 1.57; H 10.45 -0.04 0.14"}}, {"copies": 16, "per_nm²": 16.1, "each_further_copy_eV": {"rev-vdW-DF2": 0.01, "r²SCAN+rVV10": -0.13, "optB88-vdW": 0.06, "RPBE": 0.18, "range": "0.31 eV, of values near zero (0.19 eV without RPBE)", "signs": "differ"}, "mean_of_all_copies_eV": {"rev-vdW-DF2": -0.21, "r²SCAN+rVV10": -0.26, "optB88-vdW": -0.22, "RPBE": -0.08}, "in_rev-vdW-DF2": {"copies_by_their_bonds": {"H to 1 Al": 12, "H to 1 Ni": 4}, "bonds_to_the_slab_Å": {"H–Al": "1.58 to 1.59", "H–Ni": "1.55"}, "to_the_nearest_other_copy_Å": "2.49 to 2.87", "mean_bader_charge_e": -0.61, "work_function_eV": 6.3, "largest_move_of_a_slab_atom_Å": 0.15, "the_last_copy_is_bonded": "H to 1 Al", "the_last_copy's_wavenumbers_cm-1": "426 440 1843", "structure_Å": "H 3.60 2.80 1.57; H 0.39 8.39 1.56; H -0.39 1.99 1.56; H 5.98 1.20 1.56; H 1.21 4.39 1.56; H 4.40 9.18 1.56; H -1.21 6.00 1.56; H -0.80 3.99 0.14; H 7.99 1.60 0.14; H 2.40 8.79 0.14; H 0.80 6.39 0.14; H 2.81 6.78 1.56; H 7.58 3.60 1.56; H 5.19 5.19 1.57; H 6.79 7.59 1.57; H 2.00 0.40 1.57"}}, {"copies": 20, "per_nm²": 20.1, "each_further_copy_eV": {"rev-vdW-DF2": 0.17, "r²SCAN+rVV10": 0.05, "optB88-vdW": 0.22, "RPBE": 0.34, "range": "0.29 eV, 149% of their mean size (0.17 eV without RPBE)", "signs": "agree"}, "mean_of_all_copies_eV": {"rev-vdW-DF2": -0.14, "r²SCAN+rVV10": -0.2, "optB88-vdW": -0.13, "RPBE": 0.01}, "in_rev-vdW-DF2": {"copies_by_their_bonds": {"H to 1 Al": 12, "H to 1 Al and 1 Ni": 4, "H to 1 Ni": 3, "H to 2 Al and 1 Ni": 1}, "bonds_to_the_slab_Å": {"H–Al": "1.58 to 2.03", "H–Ni": "1.54 to 1.56"}, "to_the_nearest_other_copy_Å": "2.41 to 2.47", "mean_bader_charge_e": -0.61, "work_function_eV": 6.07, "largest_move_of_a_slab_atom_Å": 0.16, "the_last_copy_is_bonded": "H to 1 Al and 1 Ni", "the_last_copy's_wavenumbers_cm-1": "674 769 1608", "structure_Å": "H 3.54 2.78 1.51; H 0.35 8.40 1.53; H -0.40 2.00 1.56; H 6.01 1.20 1.52; H 1.16 4.40 1.53; H 4.44 9.18 1.53; H -1.19 5.99 1.56; H -0.80 3.99 0.12; H 8.00 1.53 0.12; H 2.40 8.79 0.11; H 0.79 6.46 0.12; H 2.78 6.79 1.52; H 7.63 3.59 1.53; H 5.25 5.21 1.51; H 6.80 7.61 1.55; H 1.99 0.38 1.55; H 1.55 2.39 0.11; H -1.68 7.94 0.11; H 7.24 5.60 0.11; H 10.47 0.05 0.11"}}, {"copies": 23, "per_nm²": 23.1, "each_further_copy_eV": {"rev-vdW-DF2": 0.27, "r²SCAN+rVV10": 0.14, "optB88-vdW": 0.32, "RPBE": 0.42, "range": "0.28 eV, 97% of their mean size (0.18 eV without RPBE)", "signs": "agree"}, "mean_of_all_copies_eV": {"rev-vdW-DF2": -0.08, "r²SCAN+rVV10": -0.16, "optB88-vdW": -0.08, "RPBE": 0.06}, "in_rev-vdW-DF2": {"copies_by_their_bonds": {"H to 1 Al": 12, "H to 1 Ni": 7, "H to 2 Al and 1 Ni": 4}, "bonds_to_the_slab_Å": {"H–Al": "1.58 to 2.02", "H–Ni": "1.55 to 1.56"}, "to_the_nearest_other_copy_Å": "2.42 to 2.47", "mean_bader_charge_e": -0.62, "work_function_eV": 5.91, "largest_move_of_a_slab_atom_Å": 0.16, "the_last_copy_is_bonded": "H to 1 Ni", "the_last_copy's_wavenumbers_cm-1": "734 739 1606", "structure_Å": "H -1.64 7.98 0.13; H 4.00 0.79 0.13; H 5.58 3.24 0.13; H 7.22 5.57 0.12; H 0.85 6.40 0.13; H 2.37 8.81 0.12; H 8.00 1.55 0.13; H -0.81 4.00 0.13; H 1.19 4.38 1.54; H 2.80 6.79 1.52; H 4.39 9.19 1.52; H -0.39 2.01 1.54; H 6.79 7.59 1.52; H 2.01 0.41 1.54; H 3.59 2.78 1.54; H 5.19 5.19 1.52; H 0.38 8.39 1.53; H 5.98 1.22 1.53; H 7.60 3.58 1.53; H -1.18 5.99 1.53; H 0.02 0.03 0.12; H 3.18 4.76 0.12; H 1.60 2.40 0.13"}}], "denser_layers": "The search stopped at our limit of 24 copies a nm². The last rows may lie past any real saturation.", "whether_the_methods_agree_on_further_copies": {"margin_eV": 0.05, "on_each_member's_sign": {"agree": 6, "disagree": 1, "too_close_to_tell": 3}, "on_each_pair's_order": {"agree": 40, "disagree": 1, "too_close_to_tell": 4}}, "run_times": ["a search for a fragment's layers with the learned potential PET-MAD (107 atoms): 1,551 s on 16 vCPUs (Intel Xeon).", "anneals by molecular dynamics, and relaxations with a learned potential, and not DFT, 10 runs (85 to 107 atoms): 89 to 141 s each on one shared H100.", "relaxations with a learned potential, and not DFT, 10 runs (85 to 107 atoms): 1 to 2 s each on one shared H100.", "rev-vdW-DF2 relaxation of a slab in our DFT code, 40 runs (84 to 107 atoms): 26 to 131 s each on 16 vCPUs (AMD EPYC, Intel Xeon).", "rev-vdW-DF2 single point on a slab in our DFT code, with a search for lower electronic states, 12 runs (84 to 107 atoms): 33 to 763 s each on 16 vCPUs (AMD EPYC, Intel Xeon).", "r²SCAN+rVV10 single point on a slab in our DFT code, with a search for lower electronic states, 11 runs (84 to 107 atoms): 99 to 361 s each on 16 vCPUs (AMD EPYC, Intel Xeon).", "optB88-vdW single point on a slab in our DFT code, with a search for lower electronic states, 11 runs (84 to 107 atoms): 25 to 101 s each on 16 vCPUs (AMD EPYC, Intel Xeon).", "RPBE single point on a slab in our DFT code, with a search for lower electronic states, 11 runs (84 to 107 atoms): 24 to 77 s each on 16 vCPUs (AMD EPYC, Intel Xeon).", "rev-vdW-DF2 force constants of an adsorbate by finite differences in our DFT code, 10 runs (85 to 107 atoms): 64 to 241 s each on 16 vCPUs (AMD EPYC, Intel Xeon)."]}